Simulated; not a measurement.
{"formula": "LiPbInBr4", "space_group": "P2_1/m", "property": "relaxed structure and formation energy", "method": {"name": "r²SCAN+rVV10", "program": "dft"}, "notes": ["A learned potential took the relaxation's first steps, and DFT finished it. No distortion of lower symmetry was looked for, except any that an order of spins or orbitals brings, so the crystal may be unstable against one.", "The values with spin–orbit coupling rest on a further run, with no atom moved. All the others leave it out. In our tests on four compounds of Pb, formation energies lay 0.12 eV per atom below measured enthalpies on average without the coupling, and 0.03 below with it.", "The hull is built from a list of measured and predicted phases of these elements, in the same method. Most of those were relaxed by a learned potential and then loosely by DFT, which in a few left the potential's cell as it was.", "Without spin–orbit coupling, which lowers free atoms of Tl, Pb, Bi and Po, the cohesive energy is too high.", "A label such as Br1 counts that element's sites, in the structure's order.", "The formation energy is relative to bcc Li, fcc Pb, fcc In and solid Br₂.", "Our list of phases has no other structure of this formula, so none was compared.", "Without spin–orbit coupling, the gap in r²SCAN+rVV10 of a halide of Tl or Pb is typically about 10% too narrow.", "With spin–orbit coupling a gap in r²SCAN+rVV10 is usually too narrow, so it needn't be nearer the real one than the gap without."], "values": {"formation_energy_eV_per_atom": -1.113, "energy_above_hull_meV_per_atom": 52, "cohesive_energy_eV_per_atom": 3.01, "band_gap_eV": 2.79, "gap_is_direct": false, "least_direct_gap_eV": 2.97, "density_g_per_cm3": 5.1, "volume_Å3_per_atom": 30.15, "magnetic_order": "none", "formation_energy_with_spin_orbit_eV_per_atom": -1.068, "band_gap_with_spin_orbit_eV": 2.35, "least_direct_gap_with_spin_orbit_eV": 2.48, "dimensions_of_bonding": 3, "is_polar": false, "nearest_neighbours_Å": {"Li–Br": 2.45, "Pb–Br": 3.04, "In–Br": 3.14}, "neighbours": {"Li": "4 Br (1 at 2.45, 2 at 2.46 and 1 at 2.47 Å) [LiBr₄ tetrahedron, angles 97 to 116°]", "Pb": "6 Br at 3.04 to 3.12 Å [PbBr₆ trigonal prism]", "In": "6 Br at 3.14 to 3.52 Å [2 more Br at 3.79 Å]", "Br1": "1 Li at 2.45 Å, 1 Pb at 3.04 Å and 1 In at 3.16 Å", "Br2": "1 Li at 2.47 Å, 1 Pb at 3.05 Å and 1 In at 3.14 Å", "Br3": "1 Li at 2.46 Å, 2 Pb at 3.06 and 3.12 Å and 2 In at 3.39 and 3.52 Å"}, "shortest_distances_of_other_pairs_Å": {"Li–Pb": 3.65, "Li–In": 3.83}, "lowest_mixture_of_other_formulas": [{"formula": "Pb2InBr5", "space_group": "P2_1/c", "share_of_atoms": 0.571, "formation_energy_eV_per_atom": -0.985, "structure_is_by_analogy": true}, {"formula": "LiBr", "space_group": "Fm-3m", "share_of_atoms": 0.286, "formation_energy_eV_per_atom": -1.736, "structure_is_from": "the Materials Project"}, {"formula": "InBr", "space_group": "Cmcm", "share_of_atoms": 0.143, "formation_energy_eV_per_atom": -0.741, "structure_is_from": "the Materials Project"}], "energy_above_that_mixture_meV_per_atom": 52}, "structure": {"cell": {"a": 7.019, "b": 7.213, "c": 8.81, "beta": 108.86}, "sites": [["Li", "2e", 0.224, 0.25, 0.3049], ["Pb", "2e", 0.7736, 0.25, 0.4424], ["In", "2e", 0.7447, 0.25, 0.9392], ["Br", "2e", 0.4289, 0.25, 0.126], ["Br", "2e", 0.4365, 0.25, 0.59], ["Br", "4f", 0.0185, 0.0066, 0.7319]], "relaxed_in": "r²SCAN+rVV10", "before_relaxation": {"source": "a calculated one from the Alexandria database", "space_group": "P2_1/m", "cell": {"a": 7.245, "b": 7.574, "c": 8.88, "beta": 107.75}, "sites": [["Li", "2e", 0.2373, 0.25, 0.3133], ["Pb", "2e", 0.7827, 0.25, 0.4469], ["In", "2e", 0.7502, 0.25, 0.9394], ["Br", "2e", 0.4515, 0.25, 0.1401], ["Br", "2e", 0.4577, 0.25, 0.5931], ["Br", "4f", 0.0013, 0.0012, 0.7271]]}}, "notes_on_the_results": {"notes": ["Through its 4 Br, Li shares edges with 2 Pb and 1 In, and corners with 2 Pb and 4 In. Through its 6 Br, Pb shares faces with 2 In, edges with 2 Li and 2 Pb, and corners with 2 Li and 4 In. Through its 6 Br, In shares faces with 2 Pb, edges with 1 Li and 2 In, and corners with 4 Li and 4 Pb.", "No moments survive from a start with parallel spins.", "The band gap is indirect, from a point near k = (0.04, 0.4, −0.51) to a point near k = (0.5, 0.21, 0). The least direct gap lies at a point near k = (0.5, 0.17, 0). Here k is in the reciprocal axes of the conventional cell."], "on_the_method": {"known_error": "On compounds with a large volume per atom in our tests, it missed measured formation enthalpies by 0.06 eV per atom and volumes by 1.7% on average. Its competing phases and elements may have used any of our builds. Put on one zero, their energies agreed within 0.13 meV per atom in nine of ten, but about one magnetic run in fifty ended in another state."}}, "run_times": {"relaxation_and_ground_state": ["The learned potential PET-MAD, first guess at the structure, which DFT may not use (14 atoms): 10 s on 4 vCPUs (Intel Xeon).", "r²SCAN+rVV10 single point, 2 runs (14 atoms): 11 s (16 k-points) and 14 s (24 k-points, spin-polarised) on 4 vCPUs (Intel Xeon).", "r²SCAN+rVV10 relaxation, 2 runs (14 atoms): 6 s (96 k-points, 2 steps) and 13 s (24 k-points, 9 steps) on 16 vCPUs (Intel Xeon).", "r²SCAN+rVV10 single point with band energies, 3 runs (14 atoms, 24 k-points): from 6 s (bands at 54 k-points) to 16 s (bands at 75 k-points) on 16 vCPUs (Intel Xeon), summing to 33 s.", "r²SCAN+rVV10+SOC single point with band energies, 2 runs (14 atoms, 16 k-points): 17 s (bands at 17 k-points) and 19 s (with a search for the band edges over many further k-points) on 16 vCPUs (Intel Xeon).", "Together these used 26 vCPU-minutes."]}}